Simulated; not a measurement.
{"formula": "CdSe", "space_group": "P6_3mc", "property": "point defect", "of": {"defect": "Li on Cd's site", "site": ["Cd", "2b", "1/3", "2/3", 0.2501]}, "method": {"name": "DD-RSH-CAM supercell at one k-point, with the atoms held where r²SCAN+rVV10 left them after a search in PBEsol, and corrected for its size", "program": "VASP 6.6.1, with our DFT code for the band gap and the permittivities, and pydefect 0.10.1 for the correction", "known_error": "Four deep acceptors' levels were 0.4 to 1.2 eV deeper than measured."}, "notes": ["This Li has no valence electron left to give once the defect's charge is −1, so at +1 the further holes are on the host's atoms, some of which may have formed a new bond. Only the nearest neighbours are listed, so longer bonds may be left out.", "The remaining notes are on the crystal's structure and ground state.", "A crystal with this formula and space group has been made, but this one began from another, predicted structure, and needn't have the same arrangement of atoms."], "caution": "Some of these results are doubtful; see the notes after them.", "values": {"host_band_gap_eV": 2.06, "stable_charges": [1, -1], "further_charges_may_be_stable": true, "transition_levels": [{"charges": "+1/-1", "above_valence_band_eV": 0.48, "below_conduction_band_eV": 1.58}]}, "structure": {"cell": {"a": 4.316, "c": 14.081}, "sites": [["Cd", "2a", 0, 0, 0], ["Cd", "2b", "1/3", "2/3", 0.2501], ["Se", "2a", 0, 0, 0.1877], ["Se", "2b", "1/3", "2/3", 0.4379]], "relaxed_in": "r²SCAN+rVV10", "starting_structure": "a calculated one from the Open Quantum Materials Database"}, "ground_state": {"method": "r²SCAN+rVV10", "program": "our DFT code", "energy_above_hull_meV_per_atom": 0, "magnetic_order": "none"}, "notes_on_the_results": {"notes": ["Charges from +1 to −1 were calculated, in a supercell of 56 atoms whose images lie 11.4 Å apart. There, at one mean-value k-point, away from Γ, VASP relaxed nine defect structures with PBEsol, and then, with r²SCAN+rVV10, the best at each charge that the defect held. A relaxation stops, often at its first step in the second functional, once it is predicted to gain under 4 meV more in the first or 8 meV in the second, and that gain is counted. One that runs out of steps may have up to 50 meV left. The size correction (after Kumagai and Oba) uses a static permittivity of 9.7 to 9.9 by axis. Of two sites it is on the one that is lowest at a charge of −1, by 0.00 eV in PBEsol. Its other charges were started only there, and on another site its levels may differ.", "VASP then ran DD-RSH-CAM on three of the defect's structures and on the perfect cell, with the atoms held. Those are the states that were stable in r²SCAN or might become so, and the hybrid hasn't tested any other charge. The valence-band top is the perfect cell's highest level, moved by r²SCAN's step from its k-point to the true top, and the gap of 2.1 eV is DD-RSH-CAM's by our DFT code. DD-RSH-CAM's share of exact exchange falls from 100% at short range to 16% at long range, which is the inverse of the crystal's electronic permittivity, and is half way between at 0.4 Å.", "As the Fermi level rises through the gap, the defect's charge goes from +1 to −1. (+1/−1) lies 0.48 eV above the valence-band top and 1.58 eV below the conduction-band bottom. It takes more than one electron at once (negative U), and there the charge 0 lies 0.28 eV higher.", "Counting from the valence-band top, the study from r²SCAN+rVV10's energies, in HSE06's gap of 1.6 eV, has (0/−1) at 0.13 eV. That puts (0/−1) 1.43 eV below HSE06's conduction-band bottom. That study's energy at a charge of 0 isn't plain r²SCAN's, whose self-interaction tends to spread a carrier. The trapped hole's energy is taken from its orbital, as calculated in the same structure without that carrier.", "At a charge of −1, it has 4 Se at 2.54 Å, where Cd had 4 Se at 2.64 Å. At a charge of +1, it has 4 Se at 2.39 to 2.55 Å, where Cd had 4 Se at 2.64 Å, and lies 0.5 Å off the site, and 2 Se atoms have moved 0.9 to 1.0 Å off their sites.", "No starting structure put a second hole into the first one's distortion, so a state with two may lie lower than any here, which would deepen its level or add one.", "The remaining notes are on the crystal's structure and ground state.", "At its size, the gap in r²SCAN+rVV10 is typically 20 to 40% too narrow, by our tests, and can be under half the real one."]}, "run_times": {"this_property": ["Our DFT code, r²SCAN DFPT permittivity and Born charges with their ground state (8 atoms, 147 k-points, 400-point k-mesh for the density and further k-points of its own for the field's response): 69 s on 16 vCPUs (AMD EPYC).", "Our DFT code, RPA@r²SCAN dielectric matrix at one q-point with its ground state (8 atoms, 4 k-points, 948 empty bands, 150 eV screening cutoff): 21 s on 16 vCPUs (AMD EPYC).", "Our DFT code, DD-RSH-CAM single point (8 atoms, 98 k-points): 50 s on 16 vCPUs (AMD EPYC).", "Our DFT code, r²SCAN single point, 2 runs (8 atoms): 8 s (54 k-points) and 14 s (243 k-points) on 4 vCPUs (AMD EPYC).", "Our DFT code, r²SCAN single point with band energies, 3 runs (8 atoms): from 9 s (54 k-points, bands at 3 k-points) to 13 s (54 k-points, bands at 46 k-points) on 4 vCPUs (AMD EPYC), summing to 34 s.", "Our DFT code, HSE06 single point (8 atoms, 98 k-points): 45 s on 16 vCPUs (AMD EPYC).", "Our DFT code, r²SCAN DFPT Γ-point phonons, permittivity and Born charges with their ground state (8 atoms, 147 k-points, 400-point k-mesh for the density and further k-points of its own for the field's response): 86 s on 16 vCPUs (AMD EPYC).", "pydefect, finite-size charge corrections, 14 runs: 1 to 3 s each on 4 vCPUs, summing to 28 s.", "Its runs, timed or not, include those on the perfect crystal, and the semilocal search for the defect's structures."]}}